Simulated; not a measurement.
{"property": "the formation energy and dipole of a step, from a vicinal face", "crystal": "hcp Co", "terrace": "(10-11)", "step": "the step along [1-210] (that of faces tilted towards (10-10))", "vicinal_face": "(30-32)", "PBEsol_sizes_ang": {"terraces' width": 12.48, "step's period": 2.45, "step's height": 1.87}, "series": ["The step along [1-210] (that of faces tilted towards (10-10)) on Co(10-11), by the terraces' width", "The step along [1-210] (that of faces tilted towards (10-10)) between (10-11) terraces, on the (30-32) faces of hcp crystals, by the crystal"], "method": "Plane-wave PAW DFT in VASP 6.6.1, in r²SCAN+rVV10, PBEsol, RPBE and LDA, with the dataset Co (made for PBE), a cutoff of 400 eV and 0.3 eV of first-order Methfessel–Paxton smearing, from which the energies are extrapolated to none. In rVV10, b is 11.95. PBEsol relaxed the atoms, keeping their symmetry, until no force passed 0.010 eV/Å, with rough real-space projectors and 24 k-points in the whole zone. Each method's energy is a single point on that structure, stretched to the method's own bulk lattice, on 140 k-points in PBEsol and as dense a mesh in the others. Each slab's energy includes a small correction for the truncation of its Ewald sum. The runs began ferromagnetic, with collinear spins. There is no spin–orbit, zero-point or thermal term. No reconstruction was tried, though some real faces and edges have one.", "definitions": "A vicinal face is a regular staircase of terraces and steps, each one layer high. The step's energy is the face's energy less that of its terraces, for each period or length of step, so it includes the steps' interaction at this spacing. The terraces' part is read from a straight line through the energies of relaxed flat slabs of 4 to 14 layers, whose single points have 987 k-points, at as many Co atoms for the area projected on the terrace. That fit, and the mean that gives the terrace's work function, weight the thicker slabs more. A layer is a close pair of atomic planes, and the terrace ends in a whole pair. No rotation maps this terrace onto itself, so of two steps that descend opposite ways along its mirror line, only the sum of the energies is free of convention. Each one's own depends on our counting the terraces' area by perpendicular projection. The edge can end at different rows of atoms, and 2 such endings are given, from the lowest in PBEsol up. The dipole is the fall in the work function from the flat terrace's, times the face's area for each period of step and the vacuum's permittivity, and is positive with its positive end outward. Each slab was cut from the bulk crystal with a centre of inversion, so that its two faces are alike, and no atom is held. Lengths are in Å, and atoms are listed from the outermost in. Neighbours are those within 2.92 Å as cut. An atom's move and the mean change in its distances to them are from the slab as cut. Its d centre is the mean energy of its filled d states, relative to the Fermi level. Its moment is that within its PAW sphere.", "known_errors": "This method missed our check against 13 measured step energies, some of which are free energies at high temperature. r²SCAN+rVV10's median error was 17% (PBEsol 11%, LDA 14%, RPBE 41%), within our mark of 20%, but only 61% of clearly different pairs came in the right order, where we asked for 80%. Its eight values on Cu, Ag, Pt and Pb were all within 20%, and two on TiN(100) within 31%. On Nb(110) it was five times the measured value, whose surface probably held oxygen. Its dipoles were 28% under the measured one on Cu(111), and 76% under on Pt(111). In PBEsol tests, steps' energies on Cu(111), Cu(100), Ru(0001), Mo(110) and Ir(111) stayed within ±1.5% in slabs 16 to 24 Å thick. Al's were up to 17% higher at 18 Å than at 24 Å with a denser k-mesh and wider smearing, and their dipoles were up to 3.5 times as large, or of the other sign. From 24 to 36 Å, four of Al's then stayed within ±3%, though their dipoles still moved by 10 to 28%. One on Ir(110) varied by ±9% from 18 to 30 Å, one on Pb(100) by ±10% from 18 to 24 Å, and one on Pb(111) by ±13% from 18 to 36 Å. On wide terraces of Cu and Ag, a k-mesh 1.7 times as dense each way moved them by 1 to 3%. Relaxing in each method moved those on Cu, Ru, Mo and TiN(100) by at most 0.5%. None of 13 steps found a lower structure when shaken in a cell twice as long. For cobalt, r²SCAN+rVV10 may be unreliable. Unlike PBEsol, RPBE and the LDA, it puts the fcc crystal below the hcp one in our runs, and its energies of steps on fcc Co(100) are 53 to 71% above PBEsol's.", "endings": [{"ending": "the first, in which the atom with fewest neighbours is Co, with 8", "step_energy_meV_per_period": {"r²SCAN+rVV10": 112, "PBEsol": 105, "RPBE": 67, "LDA": 120}, "step_energy_meV_per_ang": {"r²SCAN+rVV10": 45.4, "PBEsol": 42.6, "RPBE": 26.6, "LDA": 49.5}, "agreement": "The methods agree on its sign, and their range is 53% of their mean.", "changes_in_PBEsol's_energy_per_period_in_numerical_checks": {"a slab about 13 Å thick in place of 18": "-3 meV (3%)", "a k-mesh about 1.25 times as coarse each way": "+0 meV (0%)", "the two flat slabs of the nearest thicknesses in place of the line through all": "-1 meV (1%)"}, "vicinal_face's_surface_energy_J_per_m2": {"r²SCAN+rVV10": 2.86, "PBEsol": 2.871, "RPBE": 2.155, "LDA": 3.13}, "vicinal_face's_work_function_eV": {"r²SCAN+rVV10": 4.84, "PBEsol": 4.91, "RPBE": 4.56, "LDA": 5.2}, "step_dipole_debye_per_period": {"r²SCAN+rVV10": -0.004, "PBEsol": 0.036, "RPBE": 0.024, "LDA": 0.042}, "change_in_PBEsol's_dipole_on_the_thinner_slab": "-0.003 debye (7%)", "in_PBEsol": {"missing_neighbours_per_period_beyond_the_terraces'": 0.56, "estimate_from_the_terrace's_energy_and_square_roots_of_neighbour_counts_meV_per_period": 149, "fall_in_the_step's_energy_by_relaxation_meV_per_period": 25, "slab": {"face": "(30-32)", "atoms": {"Co": 54}, "thickness_in_the_terrace's_layers": 9.7, "cell_ang": [[2.454, 0.0, 0.0], [0.0, 12.619, 0.0], [0.0, 0.0, 29.3]], "upper_face's_atoms_that_lack_neighbours": ["Co at 0.61 12.55 23.25; 8 neighbours; moved by +0.00 -0.02 -0.07; bonds -1.1%; d centre -2.04 eV; 1.77 μB", "Co at 1.84 2.01 23.22; 8 neighbours; moved by +0.00 -0.04 -0.10; bonds -1.3%; d centre -2.02 eV; 1.74 μB", "Co at 0.61 10.23 22.63; 9 neighbours; moved by +0.00 +0.01 -0.02; bonds -0.5%; d centre -2.02 eV; 1.69 μB", "Co at 1.84 8.13 22.60; 8 neighbours; moved by +0.00 +0.01 -0.05; bonds -0.8%; d centre -2.00 eV; 1.77 μB", "Co at 0.61 3.69 22.01; 10 neighbours; moved by +0.00 +0.01 +0.03; bonds +0.0%; d centre -2.10 eV; 1.66 μB", "Co at 1.84 5.79 21.99; 9 neighbours; moved by +0.00 +0.01 +0.01; bonds -0.3%; d centre -2.05 eV; 1.74 μB"]}}}, {"ending": "the second, in which the atom with fewest neighbours is Co, with 6", "step_energy_meV_per_period": {"r²SCAN+rVV10": 416, "PBEsol": 499, "RPBE": 386, "LDA": 548}, "step_energy_meV_per_ang": {"r²SCAN+rVV10": 168.8, "PBEsol": 203.3, "RPBE": 153.5, "LDA": 225.6}, "agreement": "The methods agree on its sign, and their range is 35% of their mean.", "changes_in_PBEsol's_energy_per_period_in_numerical_checks": {"a slab about 13 Å thick in place of 18": "-3 meV (1%)", "a k-mesh about 1.25 times as coarse each way": "-1 meV (0%)", "the two flat slabs of the nearest thicknesses in place of the line through all": "-1 meV (0%)"}, "vicinal_face's_surface_energy_J_per_m2": {"r²SCAN+rVV10": 3.015, "PBEsol": 3.075, "RPBE": 2.312, "LDA": 3.356}, "vicinal_face's_work_function_eV": {"r²SCAN+rVV10": 4.59, "PBEsol": 4.69, "RPBE": 4.35, "LDA": 4.98}, "step_dipole_debye_per_period": {"r²SCAN+rVV10": 0.203, "PBEsol": 0.22, "RPBE": 0.201, "LDA": 0.218}, "change_in_PBEsol's_dipole_on_the_thinner_slab": "-0.003 debye (1%)", "in_PBEsol": {"missing_neighbours_per_period_beyond_the_terraces'": 2.56, "estimate_from_the_terrace's_energy_and_square_roots_of_neighbour_counts_meV_per_period": 825, "fall_in_the_step's_energy_by_relaxation_meV_per_period": 93, "slab": {"face": "(30-32)", "atoms": {"Co": 54}, "thickness_in_the_terrace's_layers": 9.7, "cell_ang": [[2.454, 0.0, 0.0], [0.0, 12.619, 0.0], [0.0, 0.0, 30.0]], "upper_face's_atoms_that_lack_neighbours": ["Co at 1.23 2.11 23.89; 6 neighbours; moved by +0.00 -0.06 -0.12; bonds -2.7%; d centre -2.02 eV; 1.87 μB", "Co at 1.23 12.47 23.30; 9 neighbours; moved by +0.00 +0.02 -0.04; bonds -0.8%; d centre -2.06 eV; 1.70 μB", "Co at 0.00 10.34 23.29; 8 neighbours; moved by +0.00 +0.00 -0.05; bonds -0.6%; d centre -2.00 eV; 1.78 μB", "Co at 0.00 8.02 22.67; 9 neighbours; moved by +0.00 +0.01 +0.00; bonds -0.4%; d centre -2.01 eV; 1.70 μB", "Co at 1.23 5.91 22.65; 8 neighbours; moved by +0.00 +0.01 -0.02; bonds -0.8%; d centre -2.01 eV; 1.77 μB", "Co at 1.23 3.58 22.10; 10 neighbours; moved by +0.00 +0.02 +0.10; bonds +0.2%; d centre -2.13 eV; 1.70 μB"]}}}], "terrace's_surface_energy_J_per_m2": {"r²SCAN+rVV10": 2.836, "PBEsol": 2.848, "RPBE": 2.146, "LDA": 3.101}, "terrace's_work_function_eV": {"r²SCAN+rVV10": 4.83, "PBEsol": 4.96, "RPBE": 4.58, "LDA": 5.25}, "bulk_lattices_ang": {"r²SCAN+rVV10": {"a": 2.465, "c": 4.004}, "PBEsol": {"a": 2.454, "c": 3.961}, "RPBE": {"a": 2.514, "c": 4.067}, "LDA": {"a": 2.43, "c": 3.918}}, "bulk_moments_muB": {"r²SCAN+rVV10": 1.8, "PBEsol": 1.59, "RPBE": 1.66, "LDA": 1.51}, "doubts": ["Some of these results are doubtful; see the notes after them."], "notes_on_the_results": {"doubts": ["Of the first ending: The single points leave forces of up to 0.45 eV/Å in r²SCAN+rVV10, so relaxing further in that method would change the energy more than usual.", "Of the second ending: The single points leave forces of up to 0.50 eV/Å in r²SCAN+rVV10, so relaxing further in that method would change the energy more than usual."]}, "run_times": ["r²SCAN+rVV10 fit of a bulk lattice, in VASP (2 atoms): 2,502 s on 16 vCPUs (AMD EPYC).", "PBEsol fit of a bulk lattice, in VASP (2 atoms): 775 s on 16 vCPUs (AMD EPYC).", "RPBE fit of a bulk lattice, in VASP (2 atoms): 839 s on 16 vCPUs (AMD EPYC).", "LDA fit of a bulk lattice, in VASP (2 atoms): 757 s on 16 vCPUs (AMD EPYC).", "PBEsol relaxation of a slab, in VASP, 4 runs (38 to 54 atoms): 872 to 2,619 s each on 32 vCPUs (AMD EPYC).", "r²SCAN+rVV10 single point of a slab, in VASP, 2 runs (54 atoms): 15,848 to 17,220 s each on 32 vCPUs (AMD EPYC).", "PBEsol relaxation of a slab, in VASP, 11 runs (8 to 28 atoms): 657 to 7,277 s each on 16 vCPUs (AMD EPYC).", "r²SCAN+rVV10 single point of a slab, in VASP, 13 runs (8 to 28 atoms): 2,166 to 33,073 s each on 16 vCPUs (AMD EPYC, Intel Xeon).", "PBEsol relaxation of a slab, in VASP, which ended unfinished, 3 runs (26 to 28 atoms): 7,370 to 7,522 s each on 16 vCPUs (AMD EPYC, Intel Xeon).", "PBEsol single point of a slab, in VASP, 6 runs (38 to 54 atoms): 2,527 to 8,065 s each on 32 vCPUs (AMD EPYC, Intel Xeon).", "PBEsol single point of a slab, in VASP, 14 runs (8 to 28 atoms): 948 to 14,544 s each on 16 vCPUs (AMD EPYC, Intel Xeon).", "RPBE single point of a slab, in VASP, 2 runs (54 atoms): 6,659 to 8,663 s each on 32 vCPUs (AMD EPYC).", "RPBE single point of a slab, in VASP, 11 runs (8 to 28 atoms): 666 to 13,649 s each on 16 vCPUs (AMD EPYC).", "LDA single point of a slab, in VASP, 2 runs (54 atoms): 6,929 to 15,424 s each on 32 vCPUs (AMD EPYC).", "LDA single point of a slab, in VASP, 14 runs (8 to 28 atoms): 484 to 13,842 s each on 16 vCPUs (AMD EPYC, Intel Xeon).", "PBEsol relaxation of a slab, in VASP, which ended unfinished (54 atoms): 7,280 s on 32 vCPUs (AMD EPYC)."]}